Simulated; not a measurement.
{"formula": "Sc2MgAl", "space_group": "P4/mmm", "property": "plasma frequency and Fermi velocity", "method": {"name": "r²SCAN", "program": "The DFT code and BoltzTraP2 26.3.1", "known_error": "In our tests on 28 metals, its plasma frequencies missed the measured ones by 13% in the median and were mostly too high, most of all in the magnets Fe and FeSn, at 1.7 and 2.6 times the measured."}, "notes": ["BoltzTraP2 interpolated the bands from 144 irreducible k-points. The sums over the Fermi surface are at 300 K, without spin–orbit coupling. The plasma frequency is Drude's, unscreened. All electrons are taken to have one mean free path λ, which isn't calculated. Correlations that make electrons heavier are left out.", "These are the figures of the magnetic order that is given, and can change much with that order."], "caution": "The crystal's structure or ground state is in some doubt; see the notes after the results.", "values": {"plasma_frequency_eV": 3.5, "rms_fermi_velocity_1e5_m_per_s": 4.58, "resistivity_times_mean_free_path_1e-16_ohm_m2": 19.2, "lowest_plasma_frequency_eV": 2.65, "highest_plasma_frequency_eV": 3.86, "resistivity_times_mean_free_path_along_best_axis_1e-16_ohm_m2": 16.1, "resistivity_times_mean_free_path_along_worst_axis_1e-16_ohm_m2": 31.1}, "structure": {"cell": {"a": 3.156, "c": 8.563}, "sites": [["Sc", "2g", 0, 0, 0.2737], ["Mg", "1c", 0.5, 0.5, 0], ["Al", "1d", 0.5, 0.5, 0.5]], "relaxed_in": "r²SCAN", "starting_structure": "a calculated one from the Open Quantum Materials Database"}, "ground_state": {"method": "r²SCAN", "program": "dft", "energy_above_hull_meV_per_atom": 37, "magnetic_order": "antiferromagnetic", "kind_of_order_is_decided_in_this_method": false}, "notes_on_the_results": {"notes": ["The plasma frequency is 3.86 eV in the ab plane and 2.65 along c, with a root mean square of 3.50. On their own k-mesh, these sums have 0.48 states per eV and atom at the Fermi level.", "The resistivity times λ is 16.1 × 10⁻¹⁶ Ω m² in the ab plane and 31.1 along c, with a harmonic mean of 19.2.", "The remaining notes are on the crystal's structure and ground state.", "Started from a learned potential's guess instead, DFT relaxes the crystal into another form, with space group P4/mmm and 21.08 Å³ per atom, which is 10 meV per atom lower.", "The crystal lies 37 meV per atom above another structure of this formula, one from the Materials Project in space group Fm-3m.", "Only some starts reach its moments, and DFT often gives such a metal moments that the real one lacks, so this one's may not be real."]}, "run_times": {"this_property": ["r²SCAN single point with band energies, 3 runs (8 atoms, 1,350 k-points, spin-polarised): from 17 s (bands at 144 k-points) to 44 s (bands at 320 k-points) on 16 vCPUs (Intel Xeon), summing to 96 s.", "BoltzTraP2, band interpolation and Boltzmann transport, 2 runs (8 atoms, 16 bands): 5 s (63 irreducible k-points) and 6 s (144 irreducible k-points) on 4 vCPUs (AMD EPYC).", "Together these used 26 vCPU-minutes."]}}